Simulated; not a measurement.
{"formula": "CsRb2NpCl8", "space_group": "P2/m", "property": "band gap", "method": {"name": "HSE06, without phonons or spin–orbit coupling", "program": "dft", "known_error": "We have no test on such magnets, and in our tests on four magnetic dioxides of actinides HSE06 missed the measured gap by 0.3 eV on average."}, "notes": ["The least direct gap is taken within one spin.", "HSE06 with spin–orbit coupling isn't set up here for magnets.", "Spin–orbit coupling, which is left out, splits a partly filled f shell, and may change this gap markedly.", "Coordinates of k are in the reciprocal axes of the conventional cell.", "The remaining notes are on the crystal's structure and ground state.", "A partly filled 5f shell has several states in r²SCAN, and a calculation can end in one that is up to 0.1 eV per atom above the lowest, with another gap and another ranking of the magnetic orders.", "The ground state's moments on neptunium are the spins alone, without the orbital moments that spin–orbit coupling brings. The real moments on neptunium, and their order, may be quite different, or they may vanish.", "r²SCAN+rVV10 can give a metal moments that are too large, or that the real one lacks, and can choose the wrong order."], "structure": {"cell": {"a": 6.29, "b": 10.202, "c": 6.701, "beta": 98.05}, "sites": [["Cs", "1a", 0, 0, 0], ["Rb", "2l", 0.5, 0.2561, 0.5], ["Np", "1b", 0, 0.5, 0], ["Cl", "2m", 0.4777, 0, 0.7762], ["Cl", "2n", 0.3759, 0.5, 0.2091], ["Cl", "4o", 0.0977, 0.3132, 0.7671]], "relaxed_in": "r²SCAN+rVV10", "starting_structure": "a calculated one from the Alexandria database"}, "values": {"band_gap_eV": 0.15, "gap_type": "indirect", "valence_top_at": "Γ", "conduction_bottom_at": "zone-boundary point k = (0, 0.5, 0.5)", "least_direct_gap_eV": 0.19, "least_direct_gap_at": "zone-boundary point k = (0, 0, 0.5)", "band_gap_with_spin_orbit_eV": null}, "ground_state": {"method": "r²SCAN+rVV10", "program": "dft", "energy_above_hull_meV_per_atom": 114, "band_gap_eV": 0.0, "band_gap_with_spin_orbit_eV": 0.0, "magnetic_order": "ferromagnetic"}, "notes_on_the_results": {"notes": ["Both edges belong to the majority spin.", "The remaining notes are on the crystal's structure and ground state.", "The ground state's Fermi level lies about 0.6 eV below a gap of about 1.0 eV, with 1 hole between them for every 12 atoms. r²SCAN puts the filled 5f levels of neptunium too high and the empty ones too low, which can close a gap, and then makes its magnetic order unreliable. Such salts are usually insulators, so the real crystal may well have a gap.", "Spin–orbit coupling takes the ground state's density of states at the Fermi level from 0.47 to 0.59 per eV per atom."]}, "run_times": {"this_property": ["HSE06 single point with band energies, 3 runs (12 atoms, 40 k-points, bands at 5 k-points, spin-polarised): 9.4 to 22 min each on 32 vCPUs (Intel Xeon), summing to 46 min.", "PBEsol+U single point, 3 runs (12 atoms, 8 k-points, spin-polarised): 34 s to 4.1 min each on 4 vCPUs (Intel Xeon), summing to 6.0 min.", "PBEsol+U search for the lowest filling of the orbitals (12 atoms, 8 k-points, spin-polarised, light settings): 4.5 min on 4 vCPUs (Intel Xeon).", "Together these used 25 vCPU-hours."]}}